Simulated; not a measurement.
{"material": "amorphous Al₀.₆Si₀.₄O₁.₇ on Si", "family": "amorphous insulators on silicon, germanium and other cubic channels", "design": {"channel": "Si", "host": "Al", "guest": "Si", "share": 0.4, "nitrogen": 0}, "what": "one periodic stack of amorphous Al₀.₆Si₀.₄O₁.₇ and Si(001), with two interfaces", "formula": "Al30O101Si108", "method": "A stack is periodic, with two abrupt interfaces on Si(001), and has no native oxide, interlayer, hydrogen or fixed charge. The insulator has just enough extra anions to take the electrons of the faces' cut bonds. The insulator was melted and quenched between the faces by the learned potential PET-MAD, with every mass set to 25 u, under restraints that keep the channel whole, its back bonds free of anions, the anions apart and the film unpolarised. Then r²SCAN relaxed it for up to about eight steps at one k-point, with the channel's inner planes held, and lined up the two sides by the potentials at their atoms. The insulator's edges are medians over 6 cells of the glass alone, which PET-MAD quenched and r²SCAN relaxed. They are from PBE0 with 1/ε∞ of exact exchange, in one snapshot of PET-MAD's zero-point and 300 K vibrations. The channel's edges are HSE06's at r²SCAN's lattice, with the valence edge raised as spin–orbit coupling raises r²SCAN's. The code is our DFT code, but for the channel's lattice and spin–orbit shift and the glass's ε∞, which are VASP's.", "check_against_measurements": {"summary": "This method failed its check, against internal photoemission from one group on 12 channels and photoemission from seven groups on silicon. Between channels, a change in the insulator's conduction edge over the channel's valence edge was 0.68 eV off (root mean square), where 0.5 was allowed and predicting no change gives 0.70. A change of insulator was 0.69 eV off for electrons, against 0.64, and 0.87 for holes, against 0.92. Without silica, both were about twice as far off as predicting no change. Against internal photoemission, the conduction edges of insulators other than silica lay 0.5 eV too low on silicon, on average, and 0.5 eV too high on germanium. Barriers for holes were 0.7 eV too high on average, and Al₂O₃'s and HfO₂'s on silicon 0.9 to 2.3 eV too high. Nine of the alloy channels weren't compared, SiGe among them. The channel's gap, which the barrier for electrons subtracts, is unchecked, as are the density, the permittivity and the bonds.", "properties": {}}, "caveats": ["The potential feels no long-range field, and it sets where the ions near the interface end up, and so the interface's dipole. Melting eight pairs again in r²SCAN moved their mean barriers by up to 0.7 eV, and the standard errors leave that out.", "A stack has a gap if r²SCAN gives it over 0.3 eV at its one k-point. The others are averaged in, and the mean is unsound if they are the majority.", "By our own rule, a cell is partly crystallised if its cations' strongest Bragg peak is over half a perfect crystal's. Glassy ones have 0.15 to 0.4 of it, and some lie between.", "The hybrid's gaps of these glasses can miss those of real films by about 2 eV either way. Silica's is 9.9 eV against a measured 8.9 (Afanas'ev and Stesmans, 2000)."], "why_null": "On silicon, melts by this potential put the conduction edges of Al₂O₃, AlN and ZrO₂ 0.9 to 1.7 eV below those from internal photoemission, so such melts' barriers are left null where the cations are mostly Al or mostly Zr.", "against_photoemission": "This very pair wasn't compared. In the check's Al₂O₃ on Si, the insulator's conduction edge over the channel's valence edge is 1.37 eV below the median of 4 series of measurements (whose values span 0.6 eV), and the barrier for holes is 1.87 eV above the median of 6 series of measurements (whose values span 1.0 eV). This design may miss by another amount.", "this_stack": {"electron_barrier_ev": null, "hole_barrier_ev": null, "r2scan_gap_at_one_k_point_ev": 1.209}, "mean_of_all_stacks": {"electron_barrier_ev": null, "hole_barrier_ev": null, "percent_with_a_gap": 90.0}, "partly_crystallised": false, "strongest_bragg_peak_of_the_cations": 0.253, "mean_atom_of_the_channel_faces": {"bonds_to_insulator_anions": 2.0, "bonds_to_insulator_cations": 0.0, "bonds_along_the_face": 0.0, "share_with_under_four_bonds": 0.0}, "largest_force_left_ev_angstrom": 0.037, "quench_ps": 13.8, "structure_from_learned_potential": {"lattice_angstrom": [[10.88, 0.0, 0.0], [0.0, 10.88, 0.0], [0.0, 0.0, 33.62]], "sites_fractional": [["Si", 0.9666, 0.9918, 0.4072], ["Si", 0.268, 0.2782, 0.4055], ["Si", 0.97, 0.4688, 0.4104], ["Si", 0.2738, 0.783, 0.4046], ["Si", 0.4872, 0.9856, 0.4007], ["Si", 0.755, 0.2708, 0.4017], ["Si", 0.4763, 0.4808, 0.403], ["Si", 0.7644, 0.7814, 0.4083], ["Si", 0.1196, 0.3783, 0.3662], ["Si", 0.3726, 0.1317, 0.365], ["Si", 0.1183, 0.8837, 0.3678], ["Si", 0.3693, 0.628, 0.365], ["Si", 0.6202, 0.3814, 0.3618], ["Si", 0.8673, 0.127, 0.3634], ["Si", 0.6288, 0.876, 0.3624], ["Si", 0.8731, 0.6275, 0.3706], ["Si", 0.0003, 0.2496, 0.3245], ["Si", 0.2472, 0.0024, 0.3251], ["Si", 0.0004, 0.7486, 0.3269], ["Si", 0.2454, 0.5017, 0.3245], ["Si", 0.4997, 0.2497, 0.3232], ["Si", 0.7494, 0.0014, 0.3223], ["Si", 0.5001, 0.7479, 0.324], ["Si", 0.7526, 0.5068, 0.3249], ["Si", 0.125, 0.125, 0.2832], ["Si", 0.375, 0.375, 0.2832], ["Si", 0.125, 0.625, 0.2832], ["Si", 0.375, 0.875, 0.2832], ["Si", 0.625, 0.125, 0.2832], ["Si", 0.875, 0.375, 0.2832], ["Si", 0.625, 0.625, 0.2832], ["Si", 0.875, 0.875, 0.2832], ["Si", 0.0, 0.0, 0.2427], ["Si", 0.25, 0.25, 0.2427], ["Si", 0.0, 0.5, 0.2427], ["Si", 0.25, 0.75, 0.2427], ["Si", 0.5, 0.0, 0.2427], ["Si", 0.75, 0.25, 0.2427], ["Si", 0.5, 0.5, 0.2427], ["Si", 0.75, 0.75, 0.2427], ["Si", 0.125, 0.375, 0.2023], ["Si", 0.375, 0.125, 0.2023], ["Si", 0.125, 0.875, 0.2023], ["Si", 0.375, 0.625, 0.2023], ["Si", 0.625, 0.375, 0.2023], ["Si", 0.875, 0.125, 0.2023], ["Si", 0.625, 0.875, 0.2023], ["Si", 0.875, 0.625, 0.2023], ["Si", 0.0, 0.25, 0.1618], ["Si", 0.25, 0.0, 0.1618], ["Si", 0.0, 0.75, 0.1618], ["Si", 0.25, 0.5, 0.1618], ["Si", 0.5, 0.25, 0.1618], ["Si", 0.75, 0.0, 0.1618], ["Si", 0.5, 0.75, 0.1618], ["Si", 0.75, 0.5, 0.1618], ["Si", 0.125, 0.125, 0.1214], ["Si", 0.375, 0.375, 0.1214], ["Si", 0.125, 0.625, 0.1214], ["Si", 0.375, 0.875, 0.1214], ["Si", 0.625, 0.125, 0.1214], ["Si", 0.875, 0.375, 0.1214], ["Si", 0.625, 0.625, 0.1214], ["Si", 0.875, 0.875, 0.1214], ["Si", 0.0027, 0.0024, 0.0776], ["Si", 0.2501, 0.2466, 0.0797], ["Si", 0.0081, 0.4973, 0.0827], ["Si", 0.2444, 0.7545, 0.0809], ["Si", 0.5047, 0.9989, 0.0794], ["Si", 0.7481, 0.2488, 0.0788], ["Si", 0.5025, 0.4995, 0.083], ["Si", 0.7493, 0.7515, 0.0826], ["Si", 0.131, 0.3796, 0.0395], ["Si", 0.3793, 0.125, 0.0387], ["Si", 0.1348, 0.881, 0.0352], ["Si", 0.3739, 0.6235, 0.046], ["Si", 0.6248, 0.3847, 0.0399], ["Si", 0.8727, 0.1245, 0.0358], ["Si", 0.6314, 0.8695, 0.0388], ["Si", 0.8885, 0.6337, 0.0472], ["Si", 0.9746, 0.2881, 0.0021], ["Si", 0.2953, 0.9745, 0.9939], ["Si", 0.9873, 0.7628, 0.0012], ["Si", 0.2807, 0.4896, 0.0014], ["Si", 0.4794, 0.2781, 0.0009], ["Si", 0.7759, 0.9659, 0.9956], ["Si", 0.483, 0.7507, 0.0043], ["Si", 0.7771, 0.5051, 0.0076], ["O", 0.5275, 0.005, 0.9043], ["O", 0.6454, 0.4852, 0.7802], ["O", 0.3947, 0.1869, 0.8918], ["Al", 0.2658, 0.0294, 0.815], ["Al", 0.0343, 0.5008, 0.7801], ["O", 0.3741, 0.3789, 0.4165], ["Al", 0.547, 0.1712, 0.9144], ["Al", 0.1391, 0.6801, 0.7195], ["O", 0.3183, 0.712, 0.6497], ["Al", 0.8424, 0.2872, 0.7669], ["O", 0.0155, 0.0971, 0.6875], ["Si", 0.6117, 0.1255, 0.4705], ["O", 0.877, 0.4484, 0.7813], ["O", 0.7675, 0.0629, 0.7259], ["Al", 0.4036, 0.4794, 0.6961], ["Si", 0.3064, 0.7913, 0.4934], ["O", 0.87, 0.8829, 0.4203], ["O", 0.7873, 0.0854, 0.6402], ["Al", 0.4897, 0.6656, 0.5443], ["O", 0.5234, 0.7822, 0.5764], ["O", 0.2074, 0.2353, 0.4468], ["O", 0.7231, 0.5714, 0.6929], ["O", 0.4749, 0.3278, 0.8306], ["Al", 0.3591, 0.0269, 0.9041], ["O", 0.1726, 0.9368, 0.6575], ["Si", 0.5971, 0.259, 0.7089], ["O", 0.2658, 0.9549, 0.8661], ["O", 0.0232, 0.2631, 0.9569], ["Al", 0.6256, 0.1154, 0.628], ["Si", 0.1275, 0.4293, 0.8689], ["Si", 0.6401, 0.6326, 0.9396], ["O", 0.8431, 0.3716, 0.9139], ["O", 0.7338, 0.8817, 0.5982], ["O", 0.5204, 0.66, 0.9672], ["Al", 0.0728, 0.8142, 0.786], ["Al", 0.6825, 0.4701, 0.7294], ["O", 0.7902, 0.9304, 0.8719], ["O", 0.1149, 0.4892, 0.5297], ["Si", 0.5921, 0.8596, 0.6099], ["O", 0.7231, 0.4406, 0.8472], ["O", 0.357, 0.9521, 0.7812], ["O", 0.8859, 0.8651, 0.9873], ["Si", 0.9991, 0.4521, 0.5024], ["O", 0.3605, 0.1656, 0.5601], ["Al", 0.7202, 0.4615, 0.5262], ["Al", 0.7455, 0.1599, 0.538], ["O", 0.1006, 0.2698, 0.5881], ["O", 0.2439, 0.5746, 0.963], ["O", 0.2297, 0.7224, 0.5267], ["O", 0.0848, 0.6921, 0.6713], ["O", 0.6948, 0.7387, 0.4483], ["O", 0.2242, 0.167, 0.6511], ["O", 0.714, 0.0631, 0.4988], ["Si", 0.7105, 0.3963, 0.894], ["O", 0.5328, 0.3785, 0.5667], ["O", 0.9242, 0.9047, 0.7885], ["O", 0.9871, 0.9461, 0.6086], ["O", 0.6598, 0.7535, 0.9131], ["Al", 0.7688, 0.548, 0.8091], ["Si", 0.1502, 0.8506, 0.875], ["O", 0.6447, 0.2655, 0.8892], ["Al", 0.2556, 0.192, 0.6015], ["Si", 0.9805, 0.0513, 0.7941], ["Al", 0.6198, 0.3506, 0.8135], ["O", 0.0443, 0.6583, 0.7628], ["O", 0.6289, 0.5038, 0.9145], ["O", 0.0862, 0.4856, 0.8276], ["Al", 0.5959, 0.6045, 0.6663], ["O", 0.4501, 0.7287, 0.4958], ["Al", 0.7799, 0.8608, 0.8155], ["O", 0.3763, 0.5676, 0.5649], ["O", 0.6718, 0.9595, 0.7977], ["O", 0.8846, 0.117, 0.5616], ["O", 0.8718, 0.5074, 0.5194], ["O", 0.165, 0.5607, 0.6058], ["Al", 0.8458, 0.9979, 0.599], ["Si", 0.3551, 0.2754, 0.8521], ["O", 0.9515, 0.1696, 0.7678], ["O", 0.032, 0.6866, 0.9617], ["O", 0.7185, 0.9917, 0.9522], ["O", 0.2085, 0.022, 0.5849], ["O", 0.3173, 0.9348, 0.5042], ["O", 0.0956, 0.409, 0.6668], ["Si", 0.9149, 0.0165, 0.8795], ["O", 0.0486, 0.306, 0.8806], ["Al", 0.2142, 0.5898, 0.5531], ["Al", 0.5086, 0.2313, 0.5481], ["O", 0.2709, 0.3872, 0.8686], ["O", 0.1203, 0.9979, 0.7942], ["Si", 0.1434, 0.637, 0.9339], ["O", 0.2447, 0.558, 0.7127], ["Al", 0.5822, 0.6558, 0.471], ["O", 0.5901, 0.2247, 0.6631], ["O", 0.8627, 0.3648, 0.418], ["O", 0.02, 0.4928, 0.4559], ["Si", 0.1599, 0.0707, 0.6798], ["Si", 0.1294, 0.9254, 0.6116], ["Al", 0.1487, 0.398, 0.619], ["O", 0.6795, 0.2185, 0.4393], ["O", 0.8971, 0.1291, 0.91], ["O", 0.2363, 0.0511, 0.7208], ["O", 0.2801, 0.1813, 0.825], ["O", 0.309, 0.3502, 0.7015], ["O", 0.7293, 0.3091, 0.5244], ["O", 0.7864, 0.7016, 0.816], ["O", 0.5339, 0.9833, 0.6276], ["O", 0.5391, 0.4002, 0.7148], ["O", 0.2441, 0.752, 0.4512], ["Al", 0.022, 0.1997, 0.5489], ["Si", 0.952, 0.2683, 0.9147], ["O", 0.4739, 0.6356, 0.704], ["O", 0.9987, 0.2945, 0.5038], ["Si", 0.4267, 0.7566, 0.6787], ["O", 0.0922, 0.4008, 0.745], ["O", 0.7459, 0.3163, 0.7221], ["O", 0.4862, 0.5034, 0.6441], ["O", 0.5491, 0.1642, 0.7413], ["O", 0.8697, 0.3933, 0.9956], ["O", 0.5116, 0.1948, 0.4978], ["Al", 0.6678, 0.9121, 0.9104], ["O", 0.0071, 0.0692, 0.4458], ["O", 0.5437, 0.0233, 0.4434], ["O", 0.9389, 0.0874, 0.8383], ["O", 0.6293, 0.1482, 0.5761], ["O", 0.3919, 0.8595, 0.9881], ["Al", 0.4297, 0.4469, 0.5979], ["O", 0.3976, 0.8698, 0.7067], ["O", 0.5367, 0.5346, 0.4429], ["O", 0.715, 0.2301, 0.7952], ["O", 0.561, 0.7627, 0.6515], ["O", 0.3763, 0.3813, 0.987], ["O", 0.1238, 0.7834, 0.8338], ["O", 0.3859, 0.8802, 0.4109], ["O", 0.1961, 0.757, 0.9094], ["O", 0.1303, 0.1162, 0.5191], ["O", 0.6191, 0.5884, 0.5201], ["Al", 0.0854, 0.1782, 0.4723], ["Al", 0.2695, 0.0483, 0.5357], ["Si", 0.1775, 0.4152, 0.7066], ["O", 0.2791, 0.0209, 0.9483], ["Si", 0.299, 0.9282, 0.7382], ["O", 0.3034, 0.3543, 0.6093], ["O", 0.7506, 0.5989, 0.9703], ["O", 0.1564, 0.7845, 0.5993], ["O", 0.5397, 0.2107, 0.9633], ["Al", 0.8604, 0.0856, 0.6869], ["O", 0.0312, 0.9289, 0.8904], ["Al", 0.6678, 0.0839, 0.7665], ["O", 0.1008, 0.5321, 0.9032], ["O", 0.1874, 0.8209, 0.7433], ["Si", 0.1767, 0.686, 0.6345]]}, "structure_after_r2scan": {"lattice_angstrom": [[10.88, 0.0, 0.0], [0.0, 10.88, 0.0], [0.0, 0.0, 33.62]], "sites_fractional": [["Si", 0.9658, 0.9876, 0.405], ["Si", 0.269, 0.275, 0.4044], ["Si", 0.9757, 0.4649, 0.4065], ["Si", 0.2763, 0.7828, 0.4037], ["Si", 0.4885, 0.9843, 0.4004], ["Si", 0.7556, 0.2733, 0.4008], ["Si", 0.4763, 0.4785, 0.4019], ["Si", 0.7643, 0.778, 0.4072], ["Si", 0.122, 0.3733, 0.3641], ["Si", 0.3741, 0.1293, 0.3649], ["Si", 0.1201, 0.8822, 0.3672], ["Si", 0.3699, 0.6273, 0.3648], ["Si", 0.6206, 0.3815, 0.3609], ["Si", 0.8649, 0.1254, 0.3633], ["Si", 0.6283, 0.8739, 0.3623], ["Si", 0.8748, 0.626, 0.3702], ["Si", 0.9983, 0.2469, 0.3237], ["Si", 0.2481, 0.0019, 0.3246], ["Si", 0.0006, 0.7483, 0.3262], ["Si", 0.2466, 0.5012, 0.3238], ["Si", 0.4996, 0.2487, 0.3228], ["Si", 0.7479, 0.0, 0.322], ["Si", 0.4996, 0.7473, 0.3235], ["Si", 0.7534, 0.5066, 0.3242], ["Si", 0.125, 0.125, 0.2832], ["Si", 0.375, 0.375, 0.2832], ["Si", 0.125, 0.625, 0.2832], ["Si", 0.375, 0.875, 0.2832], ["Si", 0.625, 0.125, 0.2832], ["Si", 0.875, 0.375, 0.2832], ["Si", 0.625, 0.625, 0.2832], ["Si", 0.875, 0.875, 0.2832], ["Si", 0.0, 0.0, 0.2427], ["Si", 0.25, 0.25, 0.2427], ["Si", 0.0, 0.5, 0.2427], ["Si", 0.25, 0.75, 0.2427], ["Si", 0.5, 0.0, 0.2427], ["Si", 0.75, 0.25, 0.2427], ["Si", 0.5, 0.5, 0.2427], ["Si", 0.75, 0.75, 0.2427], ["Si", 0.125, 0.375, 0.2023], ["Si", 0.375, 0.125, 0.2023], ["Si", 0.125, 0.875, 0.2023], ["Si", 0.375, 0.625, 0.2023], ["Si", 0.625, 0.375, 0.2023], ["Si", 0.875, 0.125, 0.2023], ["Si", 0.625, 0.875, 0.2023], ["Si", 0.875, 0.625, 0.2023], ["Si", 0.0, 0.25, 0.1618], ["Si", 0.25, 0.0, 0.1618], ["Si", 0.0, 0.75, 0.1618], ["Si", 0.25, 0.5, 0.1618], ["Si", 0.5, 0.25, 0.1618], ["Si", 0.75, 0.0, 0.1618], ["Si", 0.5, 0.75, 0.1618], ["Si", 0.75, 0.5, 0.1618], ["Si", 0.125, 0.125, 0.1214], ["Si", 0.375, 0.375, 0.1214], ["Si", 0.125, 0.625, 0.1214], ["Si", 0.375, 0.875, 0.1214], ["Si", 0.625, 0.125, 0.1214], ["Si", 0.875, 0.375, 0.1214], ["Si", 0.625, 0.625, 0.1214], ["Si", 0.875, 0.875, 0.1214], ["Si", 0.0026, 0.0004, 0.0776], ["Si", 0.2516, 0.2446, 0.0797], ["Si", 0.0086, 0.4961, 0.0825], ["Si", 0.2451, 0.7526, 0.0811], ["Si", 0.5047, 0.9976, 0.0793], ["Si", 0.7487, 0.2471, 0.0789], ["Si", 0.5035, 0.4975, 0.0826], ["Si", 0.7501, 0.7501, 0.0827], ["Si", 0.1302, 0.3752, 0.0392], ["Si", 0.3787, 0.1211, 0.0378], ["Si", 0.1329, 0.876, 0.0351], ["Si", 0.3713, 0.6192, 0.046], ["Si", 0.6245, 0.3803, 0.0393], ["Si", 0.8704, 0.1199, 0.0354], ["Si", 0.6298, 0.8653, 0.0389], ["Si", 0.8864, 0.6304, 0.0469], ["Si", 0.9733, 0.2826, 0.0024], ["Si", 0.2926, 0.9678, 0.9943], ["Si", 0.9846, 0.7581, 0.001], ["Si", 0.2795, 0.4837, 0.0013], ["Si", 0.4792, 0.2739, 0.0001], ["Si", 0.7735, 0.9592, 0.9955], ["Si", 0.4808, 0.746, 0.0049], ["Si", 0.7772, 0.4999, 0.0074], ["O", 0.5198, 0.9932, 0.904], ["O", 0.6321, 0.4677, 0.7817], ["O", 0.3854, 0.172, 0.8902], ["Al", 0.2542, 0.0152, 0.8147], ["Al", 0.0212, 0.4867, 0.7798], ["O", 0.3741, 0.3767, 0.4158], ["Al", 0.5378, 0.1603, 0.9133], ["Al", 0.1243, 0.6665, 0.7185], ["O", 0.3051, 0.7002, 0.6485], ["Al", 0.8279, 0.2723, 0.7673], ["O", 0.0001, 0.0786, 0.6875], ["Si", 0.6146, 0.1317, 0.4695], ["O", 0.8641, 0.4336, 0.7813], ["O", 0.7537, 0.0487, 0.7261], ["Al", 0.3881, 0.4636, 0.6957], ["Si", 0.303, 0.7812, 0.4922], ["O", 0.8694, 0.8798, 0.4193], ["O", 0.7722, 0.0711, 0.6402], ["Al", 0.4837, 0.6482, 0.5428], ["O", 0.5154, 0.7624, 0.5762], ["O", 0.2094, 0.2301, 0.446], ["O", 0.705, 0.5536, 0.6939], ["O", 0.4592, 0.3163, 0.8291], ["Al", 0.3512, 0.0129, 0.9041], ["O", 0.1586, 0.9225, 0.6563], ["Si", 0.5806, 0.2421, 0.7097], ["O", 0.2577, 0.9412, 0.8654], ["O", 0.0179, 0.2531, 0.9565], ["Al", 0.6108, 0.101, 0.6278], ["Si", 0.1148, 0.4178, 0.869], ["Si", 0.6343, 0.6221, 0.9399], ["O", 0.8278, 0.3523, 0.9157], ["O", 0.7212, 0.8698, 0.5976], ["O", 0.5173, 0.6533, 0.9679], ["Al", 0.0614, 0.8005, 0.7856], ["Al", 0.6645, 0.4536, 0.7308], ["O", 0.7822, 0.9172, 0.8716], ["O", 0.1118, 0.4797, 0.5279], ["Si", 0.5801, 0.8447, 0.6091], ["O", 0.7162, 0.4292, 0.8482], ["O", 0.3437, 0.9384, 0.7801], ["O", 0.8842, 0.86, 0.9857], ["Si", 0.0051, 0.4461, 0.4965], ["O", 0.3439, 0.1483, 0.5597], ["Al", 0.7327, 0.4641, 0.5204], ["Al", 0.7368, 0.1643, 0.54], ["O", 0.0848, 0.2605, 0.5861], ["O", 0.24, 0.5636, 0.9618], ["O", 0.2279, 0.7118, 0.526], ["O", 0.0711, 0.6787, 0.6701], ["O", 0.6931, 0.7372, 0.4477], ["O", 0.2044, 0.1529, 0.6496], ["O", 0.7198, 0.076, 0.4979], ["Si", 0.699, 0.3841, 0.8949], ["O", 0.5134, 0.355, 0.5699], ["O", 0.9129, 0.8907, 0.7886], ["O", 0.9686, 0.9276, 0.6095], ["O", 0.6532, 0.7408, 0.9121], ["Al", 0.7561, 0.5341, 0.8095], ["Si", 0.143, 0.8362, 0.8743], ["O", 0.6296, 0.256, 0.8852], ["Al", 0.2364, 0.18, 0.6001], ["Si", 0.9694, 0.0373, 0.794], ["Al", 0.61, 0.3331, 0.8173], ["O", 0.032, 0.6445, 0.7622], ["O", 0.6181, 0.4921, 0.915], ["O", 0.0758, 0.4728, 0.8269], ["Al", 0.58, 0.5886, 0.6667], ["O", 0.4466, 0.7183, 0.4953], ["Al", 0.7687, 0.8469, 0.8165], ["O", 0.3689, 0.5527, 0.5643], ["O", 0.6603, 0.9444, 0.798], ["O", 0.875, 0.1084, 0.5622], ["O", 0.8763, 0.5118, 0.5076], ["O", 0.1541, 0.5493, 0.6045], ["Al", 0.8322, 0.988, 0.5979], ["Si", 0.3418, 0.2615, 0.8515], ["O", 0.9383, 0.1558, 0.7679], ["O", 0.0279, 0.6796, 0.9614], ["O", 0.7122, 0.9816, 0.952], ["O", 0.1864, 0.0097, 0.5835], ["O", 0.3103, 0.9246, 0.5038], ["O", 0.0787, 0.3972, 0.6651], ["Si", 0.9072, 0.0025, 0.8796], ["O", 0.0318, 0.2968, 0.8797], ["Al", 0.2089, 0.5794, 0.5519], ["Al", 0.4909, 0.2143, 0.549], ["O", 0.2572, 0.3721, 0.8685], ["O", 0.1092, 0.9842, 0.7931], ["Si", 0.1371, 0.6255, 0.9339], ["O", 0.2297, 0.544, 0.7109], ["Al", 0.5808, 0.6525, 0.4697], ["O", 0.5733, 0.2066, 0.664], ["O", 0.8656, 0.3653, 0.4169], ["O", 0.0397, 0.4828, 0.451], ["Si", 0.1446, 0.0556, 0.6787], ["Si", 0.1117, 0.9116, 0.6107], ["Al", 0.1318, 0.3871, 0.6172], ["O", 0.6783, 0.2324, 0.44], ["O", 0.8911, 0.1145, 0.9101], ["O", 0.2234, 0.037, 0.7193], ["O", 0.267, 0.1675, 0.8241], ["O", 0.2916, 0.3358, 0.7], ["O", 0.7461, 0.3198, 0.536], ["O", 0.7751, 0.6878, 0.8153], ["O", 0.5195, 0.9677, 0.6266], ["O", 0.5215, 0.3835, 0.7156], ["O", 0.2421, 0.745, 0.4499], ["Al", 0.0077, 0.1935, 0.5458], ["Si", 0.9421, 0.255, 0.9154], ["O", 0.4578, 0.6215, 0.7037], ["O", 0.9958, 0.2897, 0.5002], ["Si", 0.4131, 0.7427, 0.678], ["O", 0.0765, 0.3887, 0.7435], ["O", 0.7282, 0.3009, 0.723], ["O", 0.4693, 0.4883, 0.6448], ["O", 0.5343, 0.1465, 0.7421], ["O", 0.8725, 0.3913, 0.9945], ["O", 0.5165, 0.1967, 0.4989], ["Al", 0.6597, 0.8997, 0.9112], ["O", 0.0077, 0.0641, 0.4437], ["O", 0.5492, 0.029, 0.4421], ["O", 0.9304, 0.0737, 0.8383], ["O", 0.6171, 0.1335, 0.5757], ["O", 0.3914, 0.8545, 0.9872], ["Al", 0.4134, 0.4314, 0.5984], ["O", 0.3845, 0.8563, 0.7059], ["O", 0.5393, 0.5294, 0.442], ["O", 0.7025, 0.2145, 0.796], ["O", 0.5483, 0.7477, 0.6512], ["O", 0.3765, 0.3778, 0.9862], ["O", 0.1167, 0.7703, 0.8327], ["O", 0.3882, 0.8793, 0.4133], ["O", 0.1909, 0.7425, 0.908], ["O", 0.1182, 0.1077, 0.5174], ["O", 0.6185, 0.5796, 0.5188], ["Al", 0.0844, 0.1731, 0.4698], ["Al", 0.2519, 0.0335, 0.5348], ["Si", 0.1607, 0.402, 0.705], ["O", 0.2719, 0.0114, 0.9482], ["Si", 0.2852, 0.9147, 0.7373], ["O", 0.2853, 0.3409, 0.6093], ["O", 0.7486, 0.5885, 0.9687], ["O", 0.1426, 0.7718, 0.5981], ["O", 0.5368, 0.2102, 0.961], ["Al", 0.8451, 0.0687, 0.6868], ["O", 0.0235, 0.9139, 0.8895], ["Al", 0.6545, 0.0687, 0.7671], ["O", 0.0907, 0.5216, 0.903], ["O", 0.1738, 0.8072, 0.7421], ["Si", 0.1635, 0.6739, 0.6333]]}, "definitions": "The barrier for holes is the channel's valence edge less the insulator's, and that for electrons is the insulator's conduction edge less the channel's. By our own rule, the glass's valence edge passes over one filled level for every 20 anions, which in oxides usually puts it 0.2 to 0.7 eV under the highest, and with nitrogen can put it further. Its conduction edge passes over up to as many empty levels that are spread over fewer than ten atoms.", "run_times": ["r²SCAN and HSE06 on the channel's crystal in our DFT code (8 atoms): 26 s on 16 vCPUs (Intel Xeon).", "melt, quench and vibrations of the glass with PET-MAD, 6 runs (116 atoms): 2,317 to 2,415 s each on 4 vCPUs (AMD EPYC).", "r²SCAN relaxation of the glass in our DFT code, 6 runs (116 atoms): 118 to 211 s each on 16 vCPUs (AMD EPYC, Intel Xeon).", "levels of the glass in our DFT code, once with HSE06 and twice with dielectric-dependent PBE0, 6 runs (116 atoms): 167 to 314 s each on 16 vCPUs (AMD EPYC, Intel Xeon).", "melt and quench of the insulator on the channel with PET-MAD, 10 runs (239 atoms): 591 to 939 s each on 16 vCPUs (Intel Xeon).", "r²SCAN relaxation of the stack in our DFT code, 10 runs (239 atoms): 81 to 166 s each on 16 vCPUs (AMD EPYC)."]}